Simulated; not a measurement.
{"material": "amorphous SiO₂/largely crystalline HfO₂ with an oxide layer of 50% Ca and 50% Po", "family": "dipole layers between amorphous silica and largely crystalline hafnia", "design": {"dopant": "Ca", "codopant": "Po", "share": 50}, "added_cations_1e14_per_cm2": {"Ca": 3.63, "Po": 3.63}, "method": "Learned potentials made this structure. NEP89 quenched the two films, and PET-MAD relaxed them, and then, with every mass set to 25 u, melted the middle of the stack at 5000 K, held it at 3200 K for 4.5 ps, cooled it to 1400 K in 9 ps and then to 100 K, and relaxed it. r²SCAN at 500 eV (PAW, Γ point, dipole correction) then relaxed it for up to 12 steps, towards 0.12 eV/Å. Atoms tagged 0 stayed where the potentials put them, and those tagged 2 moved as one body. The undoped stacks' and crystalline oxides' values were calculated beforehand in the DFT code, with the same PAW files. A threshold shift is the vacuum step of a blank, which is the same stack with a layer of HfO₂, less this stack's.", "check_against_measurements": "This method missed its check: for six elements, differences between mean shifts were 0.32 V off, where 0.25 was allowed and predicting no change gives 0.44. That supports a large change's direction, and not its size. The other quantities are unchecked. No measured shift was compared for Ca. No measured shift was compared for Po.", "limits": "There is no silicon channel, gate metal or fixed charge, and the layer was put at the interface by hand. The potentials have no explicit long-range electrostatics. PET-MAD's energies favour large dipoles more than r²SCAN's do, so it probably exaggerates differences between layers. The slab's free faces can set its gap. The melt's height is fixed by an assumed volume for each oxide, which the added thickness mostly repeats.", "note": "This is one small glass. Its step scatters from glass to glass by 0.6 to 1.2 V, depending on the layer, so only the mean of many is a prediction. A state's shares are as the DFT code divides it among the atoms, and another division would give other shares.", "zero_of_the_shifts": "The blank only adds HfO₂ to HfO₂, which should shift nothing, yet its vacuum step lies 0.26 ± 0.05 V from that of the stack with no layer, for an unknown cause. So the zero of these shifts is unsure by about that much, and those from the blank were mostly more negative than the measured ones.", "threshold_shift_of_all_cells_V": {"mean": -0.968, "standard_error": 0.074, "cells": 127, "mean_from_the_stack_with_no_layer": -0.707}, "r2SCAN": {"vacuum_step_hafnia_less_silica_eV": 0.307, "slab_gap_eV": 3.228, "highest_filled_state_shares": {"O": 0.95, "Si": 0.0, "Hf": 0.05, "Po": 0.0, "Ca": 0.0}, "lowest_empty_state_shares": {"O": 0.46, "Si": 0.01, "Hf": 0.08, "Po": 0.42, "Ca": 0.03}, "threshold_shift_V": -1.597, "largest_force_left_eV_per_angstrom": 0.057, "dopants": {"Ca": {"effective_coordination_number": 5.37, "oxygen_bond_angstrom": 2.392, "share_of_its_oxygens_on_Si": 0.35, "share_of_its_oxygens_on_Hf": 0.65}, "Po": {"effective_coordination_number": 3.35, "oxygen_bond_angstrom": 2.045, "share_of_its_oxygens_on_Si": 0.07, "share_of_its_oxygens_on_Hf": 0.86}}, "Si_O_Si_bridges": 45, "oxygens_on_one_Si": 6, "O_O_bonds": 0}, "structure_from_the_learned_potentials": {"cell_angstrom": [10.5, 10.5, 29.0], "elements": "O Si O Si O O O Si Si Si Si O O O O O O O Si O O O O O O O O Si Si O O O Si Si Si Si O O O O O Si O Si Si O O Si O O O Si Si Si O O Si O O O O O O O O O O Si Si O O Si O O O Hf Hf O O O O Hf Hf O O Hf O O O Hf Hf O Hf O O O O O O Hf Hf Hf O Hf Hf O O O O O O O O O Hf Hf Hf O O O O Hf Hf O O O Hf O O Hf O Hf Hf O Hf O O O O Hf O O O O O Po O O O O O O O O O Ca Ca Po Ca Po Ca Po O O", "tags": "00011100100010000111001100100010110000110000111000011111110011111011111012211122112222122111112111222211121111111112222122222211112121212212222211111111111111111111", "positions_angstrom": [[5.39, 8.342, 5.742], [2.246, 3.444, 5.826], [2.34, 6.485, 7.81], [3.57, 8.94, 10.824], [9.141, 5.178, 10.602], [6.155, 9.396, 13.006], [1.194, 2.421, 5.108], [0.856, 8.887, 6.324], [7.85, 4.385, 10.002], [4.861, 2.137, 6.44], [2.404, 6.354, 6.181], [0.125, 1.775, 7.433], [9.67, 9.423, 10.179], [1.341, 10.381, 5.887], [5.27, 7.155, 8.057], [6.27, 3.005, 6.452], [5.158, 4.375, 8.301], [3.42, 3.738, 10.089], [1.843, 1.064, 11.005], [5.69, 6.829, 12.474], [3.773, 2.955, 5.533], [7.704, 4.504, 8.336], [6.949, 1.348, 12.344], [2.416, 4.849, 15.418], [3.962, 6.274, 5.812], [1.108, 8.76, 7.922], [2.471, 7.965, 10.098], [6.443, 4.4, 7.305], [5.823, 9.786, 6.356], [7.312, 9.922, 5.767], [7.352, 0.286, 10.065], [1.628, 7.661, 5.586], [6.56, 5.448, 12.542], [6.965, 1.685, 10.765], [0.986, 2.712, 8.413], [5.941, 8.342, 8.913], [6.418, 5.698, 6.313], [5.719, 9.681, 7.984], [0.587, 0.385, 11.767], [0.292, 8.304, 12.352], [4.353, 1.982, 7.991], [0.433, 1.247, 5.93], [5.031, 0.62, 5.882], [8.786, 10.09, 6.319], [10.079, 9.59, 11.74], [5.022, 8.662, 10.206], [3.694, 8.458, 12.395], [1.553, 7.498, 8.823], [9.752, 8.802, 6.056], [9.444, 0.815, 5.468], [1.853, 4.984, 5.491], [2.632, 3.854, 11.515], [0.146, 5.144, 10.066], [5.145, 8.152, 13.224], [8.697, 9.801, 12.595], [3.037, 10.467, 10.806], [7.332, 0.03, 13.262], [5.572, 2.314, 10.219], [0.121, 3.906, 9.06], [8.699, 10.322, 7.935], [7.509, 8.28, 9.264], [6.668, 4.986, 10.939], [4.886, 10.046, 17.798], [0.377, 6.616, 9.464], [1.508, 1.707, 9.566], [2.088, 3.343, 7.425], [1.291, 4.829, 11.194], [8.322, 9.714, 9.362], [4.606, 3.099, 9.171], [8.076, 2.812, 10.385], [7.577, 0.366, 14.764], [5.295, 6.881, 6.456], [9.734, 6.076, 18.821], [7.831, 0.55, 23.888], [7.503, 9.3, 22.074], [8.92, 7.682, 17.843], [9.599, 9.737, 19.976], [5.1, 7.136, 17.93], [10.272, 0.554, 23.837], [4.974, 9.306, 21.878], [0.027, 2.223, 17.534], [4.01, 1.277, 17.463], [1.141, 4.05, 22.363], [2.58, 4.048, 23.89], [5.022, 7.554, 23.836], [8.977, 5.8, 23.463], [1.387, 3.61, 20.22], [7.831, 4.05, 23.892], [2.254, 2.3, 22.075], [7.098, 2.293, 19.409], [1.088, 6.354, 15.918], [4.768, 7.853, 14.752], [8.822, 4.308, 17.595], [0.787, 0.468, 20.234], [2.581, 0.549, 23.889], [8.145, 8.459, 19.618], [1.156, 7.805, 20.229], [3.16, 0.934, 19.296], [7.503, 2.301, 22.076], [3.726, 5.799, 23.464], [3.726, 9.298, 23.463], [6.391, 4.051, 22.364], [8.581, 4.236, 15.558], [10.487, 2.266, 19.548], [5.489, 5.74, 19.551], [2.253, 9.3, 22.075], [1.828, 7.131, 17.641], [8.814, 0.949, 19.438], [3.76, 4.871, 19.575], [7.639, 2.612, 17.53], [0.201, 5.758, 13.981], [8.947, 3.528, 19.505], [5.09, 5.044, 16.061], [3.599, 2.398, 15.559], [3.401, 2.853, 19.877], [1.14, 0.55, 22.364], [8.977, 2.3, 23.465], [10.272, 4.055, 23.833], [10.226, 2.307, 21.879], [7.993, 5.858, 13.212], [7.832, 7.55, 23.889], [1.141, 7.55, 22.361], [8.976, 9.3, 23.464], [2.581, 7.548, 23.887], [10.225, 9.309, 21.878], [10.225, 5.808, 21.878], [6.188, 9.137, 19.018], [10.236, 9.187, 18.181], [9.697, 7.111, 16.087], [1.516, 3.137, 16.346], [2.253, 5.798, 22.075], [4.17, 4.087, 14.632], [6.391, 7.55, 22.363], [5.152, 2.454, 18.66], [6.39, 0.549, 22.363], [7.274, 8.715, 17.267], [7.504, 5.799, 22.077], [10.272, 7.555, 23.834], [5.839, 7.565, 20.273], [3.726, 2.299, 23.465], [4.976, 2.305, 21.881], [5.021, 4.054, 23.836], [5.022, 0.551, 23.835], [4.975, 5.808, 21.88], [2.299, 0.082, 16.687], [1.733, 9.972, 14.829], [0.398, 2.808, 14.684], [2.678, 2.938, 17.963], [2.286, 2.319, 11.94], [0.411, 4.715, 17.045], [6.426, 0.404, 20.102], [3.23, 4.634, 12.769], [10.312, 9.959, 15.15], [6.436, 4.096, 20.243], [7.407, 5.798, 17.848], [9.246, 7.751, 13.975], [1.904, 6.756, 12.717], [9.491, 4.102, 13.816], [8.881, 0.778, 16.493], [6.09, 6.794, 16.225], [2.133, 9.439, 18.768], [1.242, 6.007, 19.272], [5.81, 4.321, 13.412], [1.813, 7.906, 14.818]]}, "structure_after_r2SCAN": {"cell_angstrom": [10.5, 10.5, 29.0], "elements": "O Si O Si O O O Si Si Si Si O O O O O O O Si O O O O O O O O Si Si O O O Si Si Si Si O O O O O Si O Si Si O O Si O O O Si Si Si O O Si O O O O O O O O O O Si Si O O Si O O O Hf Hf O O O O Hf Hf O O Hf O O O Hf Hf O Hf O O O O O O Hf Hf Hf O Hf Hf O O O O O O O O O Hf Hf Hf O O O O Hf Hf O O O Hf O O Hf O Hf Hf O Hf O O O O Hf O O O O O Po O O O O O O O O O Ca Ca Po Ca Po Ca Po O O", "tags": "00011100100010000111001100100010110000110000111000011111110011111011111012211122112222122111112111222211121111111112222122222211112121212212222211111111111111111111", "positions_angstrom": [[5.39, 8.342, 5.742], [2.246, 3.444, 5.826], [2.34, 6.485, 7.81], [3.556, 8.957, 10.82], [9.13, 5.184, 10.589], [6.143, 9.406, 13.031], [1.194, 2.421, 5.108], [0.856, 8.887, 6.324], [7.832, 4.401, 9.998], [4.861, 2.137, 6.44], [2.404, 6.354, 6.181], [0.125, 1.775, 7.433], [9.66, 9.479, 10.182], [1.341, 10.381, 5.887], [5.27, 7.155, 8.057], [6.27, 3.005, 6.452], [5.158, 4.375, 8.301], [3.377, 3.756, 10.035], [1.828, 1.09, 11.007], [5.66, 6.872, 12.38], [3.773, 2.955, 5.533], [7.704, 4.504, 8.336], [6.889, 1.351, 12.327], [2.431, 4.869, 15.304], [3.962, 6.274, 5.812], [1.108, 8.76, 7.922], [2.468, 7.967, 10.092], [6.443, 4.4, 7.305], [5.823, 9.786, 6.356], [7.312, 9.922, 5.767], [7.324, 0.32, 10.032], [1.628, 7.661, 5.586], [6.541, 5.499, 12.482], [6.929, 1.702, 10.761], [0.986, 2.712, 8.413], [5.941, 8.342, 8.913], [6.418, 5.698, 6.313], [5.719, 9.681, 7.984], [0.556, 0.451, 11.772], [0.298, 8.364, 12.332], [4.353, 1.982, 7.991], [0.433, 1.247, 5.93], [5.031, 0.62, 5.882], [8.786, 10.09, 6.319], [10.059, 9.644, 11.748], [5.002, 8.69, 10.185], [3.682, 8.497, 12.388], [1.553, 7.498, 8.823], [9.752, 8.802, 6.056], [9.444, 0.815, 5.468], [1.853, 4.984, 5.491], [2.624, 3.889, 11.481], [0.129, 5.153, 10.052], [5.132, 8.154, 13.207], [8.663, 9.844, 12.574], [3.004, 10.478, 10.803], [7.304, 0.058, 13.264], [5.534, 2.332, 10.226], [0.121, 3.906, 9.06], [8.699, 10.322, 7.935], [7.506, 8.298, 9.272], [6.635, 5.033, 10.872], [4.821, 10.009, 17.748], [0.36, 6.62, 9.437], [1.506, 1.703, 9.553], [2.088, 3.343, 7.425], [1.268, 4.838, 11.176], [8.308, 9.739, 9.368], [4.587, 3.108, 9.165], [8.044, 2.832, 10.401], [7.564, 0.451, 14.747], [5.295, 6.881, 6.456], [9.809, 6.092, 18.701], [7.901, 0.562, 23.762], [7.572, 9.312, 21.948], [8.926, 7.687, 17.782], [9.622, 9.762, 19.884], [5.043, 7.094, 17.838], [10.341, 0.566, 23.711], [5.044, 9.318, 21.752], [0.079, 2.23, 17.441], [4.029, 1.275, 17.356], [1.21, 4.061, 22.237], [2.65, 4.06, 23.764], [5.091, 7.566, 23.71], [9.046, 5.812, 23.337], [1.44, 3.624, 20.089], [7.9, 4.061, 23.766], [2.323, 2.311, 21.95], [7.142, 2.306, 19.3], [1.101, 6.367, 15.87], [4.764, 7.794, 14.713], [8.869, 4.35, 17.53], [0.826, 0.47, 20.104], [2.651, 0.56, 23.763], [8.171, 8.49, 19.515], [1.233, 7.786, 20.113], [3.151, 0.976, 19.18], [7.573, 2.313, 21.95], [3.795, 5.811, 23.338], [3.796, 9.31, 23.337], [6.46, 4.063, 22.239], [8.573, 4.32, 15.484], [10.533, 2.274, 19.463], [5.496, 5.742, 19.474], [2.323, 9.312, 21.949], [1.875, 7.11, 17.556], [8.861, 0.976, 19.317], [3.762, 4.88, 19.466], [7.694, 2.645, 17.432], [0.193, 5.77, 13.902], [8.999, 3.557, 19.412], [5.124, 4.975, 16.016], [3.603, 2.378, 15.414], [3.47, 2.848, 19.788], [1.209, 0.562, 22.238], [9.046, 2.312, 23.339], [10.341, 4.067, 23.708], [10.295, 2.319, 21.753], [7.97, 5.909, 13.128], [7.901, 7.561, 23.763], [1.21, 7.562, 22.235], [9.046, 9.311, 23.338], [2.65, 7.56, 23.762], [10.294, 9.321, 21.752], [10.294, 5.82, 21.752], [6.192, 9.148, 18.932], [10.26, 9.184, 18.093], [9.709, 7.135, 16.01], [1.544, 3.134, 16.256], [2.323, 5.81, 21.949], [4.181, 4.092, 14.573], [6.46, 7.562, 22.238], [5.194, 2.423, 18.544], [6.46, 0.561, 22.237], [7.243, 8.668, 17.165], [7.573, 5.811, 21.951], [10.342, 7.567, 23.708], [5.912, 7.566, 20.151], [3.796, 2.311, 23.339], [5.045, 2.317, 21.755], [5.09, 4.066, 23.71], [5.091, 0.563, 23.71], [5.044, 5.82, 21.754], [2.278, 0.121, 16.556], [1.718, 9.968, 14.734], [0.358, 2.801, 14.601], [2.738, 2.957, 17.832], [2.294, 2.352, 11.919], [0.431, 4.708, 16.926], [6.482, 0.41, 19.971], [3.251, 4.703, 12.686], [10.312, 9.96, 15.028], [6.462, 4.098, 20.112], [7.426, 5.827, 17.77], [9.225, 7.73, 13.922], [1.907, 6.766, 12.697], [9.493, 4.117, 13.784], [8.95, 0.822, 16.432], [6.088, 6.746, 16.196], [2.16, 9.439, 18.649], [1.311, 5.995, 19.198], [5.811, 4.348, 13.33], [1.825, 7.923, 14.74]]}, "run_times": ["melt and quench of 2 cells with the learned potential PET-MAD, 64 runs (164 atoms): 1,978 to 8,835 s each on 4 vCPUs (AMD EPYC, Intel Xeon).", "r²SCAN relaxation, 127 runs (164 atoms): 495 to 2,556 s each on 16 vCPUs (AMD EPYC, Intel Xeon).", "HSE06 single point, 4 runs (164 atoms): 1,406 to 2,789 s each on 16 vCPUs (Intel Xeon)."]}